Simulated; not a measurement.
{"formula": "Y4P2Te", "space_group": "R-3m", "property": "electric field gradients and quadrupole couplings", "method": {"name": "r²SCAN+rVV10", "program": "dft", "known_error": "In our tests on 74 crystals, none a known magnet or with a U, 83 quadrupole couplings lay typically 10% from the measured ones, but small ones can be far off, and in four salts with nearly degenerate d orbitals Fe's Mössbauer splittings were mostly 1.6 to 3 times too large."}, "notes": ["The gradients are for atoms at rest. Vzz is the tensor's principal value of largest size. A site's number counts its element's sites in the structure's order.", "Spin–orbit coupling is left out, which can move the gradients at and beside Te. In our tests it moved some heavy elements' by next to nothing, and Bi's in Bi₂Se₃ by over half.", "The gradients are those of the magnetic state, whose order, uneven filling of the orbitals or slight distortion can give a site a gradient or an asymmetry that the structure's symmetry forbids. Where it makes a site's atoms differ, the largest is given.", "The remaining notes are on the crystal's structure and ground state.", "r²SCAN+rVV10 can give a metal moments that are too large, or that the real one lacks, and can choose the wrong order."], "caution": "Some of these results are doubtful; see the notes after them.", "structure": {"cell": {"a": 4.019, "c": 39.975}, "sites": [["Y", "6c", 0, 0, 0.1284], ["Y", "6c", 0, 0, 0.2818], ["P", "6c", 0, 0, 0.4226], ["Te", "3a", 0, 0, 0]], "relaxed_in": "r²SCAN+rVV10", "starting_structure": "a calculated one from the Alexandria database"}, "values": {"sites": {"Y1": {"Vzz_1e21_V_per_m2": -1.74, "asymmetry": 0.0}, "Y2": {"Vzz_1e21_V_per_m2": 0.37, "asymmetry": 0.0}, "P": {"Vzz_1e21_V_per_m2": 0.58, "asymmetry": 0.0, "Vzz_axis": "along c"}, "Te": {"Vzz_1e21_V_per_m2": 6.64, "asymmetry": 0.0}}}, "ground_state": {"method": "r²SCAN+rVV10", "program": "dft", "energy_above_hull_meV_per_atom": 62, "magnetic_order": "antiferromagnetic"}, "notes_on_the_results": {"notes": ["By Löwdin's projections, P's p orbital along the axis of Vzz holds 1.36 electrons, and the two across it 1.36 each on average. These counts move charge from anions to cations, so they compare only between sites with like neighbours, and to about 0.03 electron. In our tests an imbalance of under 0.2 electron followed the gradient poorly.", "At Y1, Y2 and Te, a coarser mesh of k-points may change the gradient by up to a quarter, or by 0.04 × 10²¹ V/m² where it is small."]}, "run_times": {"this_property": ["r²SCAN+rVV10 single point with electric field gradients, 2 runs (14 atoms, spin-polarised): 56 s (361 k-points) and 57 s (512 k-points) on 16 vCPUs (AMD EPYC).", "r²SCAN+rVV10 single point (14 atoms, 361 k-points, spin-polarised): 80 s on 16 vCPUs (Intel Xeon).", "Together these used 51 vCPU-minutes."]}}